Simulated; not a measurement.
{"series": "Light impurities in Rh, between the sites", "what_changes": "the guest", "about": "These values are gathered from the members' own records, and the series may have further members that aren't given here. A pair of members is compared in the methods that have both. The methods disagree on it if two put it in opposite orders, each by more than any stated margin, and it's otherwise too close to tell if one is within that margin. Signs are counted likewise. A percentage is null where the mean size is within the margin. Agreement between methods doesn't show that they're right.", "quantities": [{"quantity": "the static solution energy from the guest's element, in eV", "methods_and_checks": [{"for": ["H"], "about": "Calculated in VASP, in an ideal crystal, at r²SCAN's structures, which began from learned potentials' searches. The other methods are single points. A check against measurements of hydrogen in metals met our marks for the heats of solution, solubilities and vacancies' binding or dissociation energies."}, {"for": ["He"], "about": "Calculated in VASP, in an ideal crystal, at r²SCAN's structures, which began from learned potentials' searches. The other methods are single points. A check against measurements of helium in metals had too few cases for a verdict."}, {"for": ["B", "C", "N", "O"], "about": "Calculated in VASP, in an ideal crystal, at r²SCAN's structures, which began from learned potentials' searches. The other methods are single points. A check against measurements of B, C, N or O in metals missed our marks for the heats of solution."}, {"for": ["F", "P", "S", "Cl", "Ar", "Br", "I"], "about": "Calculated in VASP, in an ideal crystal, at r²SCAN's structures, which began from learned potentials' searches. The other methods are single points. We found no sound measurement for this sort of guest and host, so these values are unchecked."}], "members": [{"member": "H", "note": "The guest's element is taken as H₂ gas.", "r²SCAN": 0.27, "PBEsol": 0.07, "RPBE": 0.35}, {"member": "He", "note": "The guest's element is taken as He gas.", "r²SCAN": 5.1, "r²SCAN+rVV10": 5.17, "PBEsol": 5.16, "RPBE": 5.12}, {"member": "B", "note": "The guest's element is taken as α-rhombohedral B.", "r²SCAN": -0.21, "r²SCAN+rVV10": -0.16, "PBEsol": -0.13, "RPBE": -0.35}, {"member": "C", "note": "The guest's element is taken as diamond, which is not its standard state.", "r²SCAN": 0.98, "r²SCAN+rVV10": 1.03, "PBEsol": 0.96, "RPBE": 0.77}, {"member": "N", "note": "The guest's element is taken as N₂ gas.", "r²SCAN": 1.74, "r²SCAN+rVV10": 1.66, "PBEsol": 1.54, "RPBE": 1.94}, {"member": "O", "note": "The guest's element is taken as O₂ gas.", "r²SCAN": 1.04, "r²SCAN+rVV10": 1.04, "PBEsol": 1.31, "RPBE": 1.42}, {"member": "F", "note": "The guest's element is taken as F₂ gas.", "r²SCAN": 2.36, "r²SCAN+rVV10": 2.42, "PBEsol": 3.06, "RPBE": 2.81}, {"member": "P", "note": "The guest's element is taken as P₂ gas, which is not its standard state.", "r²SCAN+rVV10": -0.28, "PBEsol": -0.15, "RPBE": -0.15}, {"member": "S", "note": "The guest's element is taken as S₂ gas, which is not its standard state.", "r²SCAN": 1.28, "r²SCAN+rVV10": 1.23, "PBEsol": 1.19, "RPBE": 1.29}, {"member": "Cl", "note": "The guest's element is taken as Cl₂ gas. Its own record lists a doubt.", "r²SCAN": 5.27, "r²SCAN+rVV10": 5.25, "PBEsol": 5.32, "RPBE": 5.3}, {"member": "Ar", "note": "The guest's element is taken as Ar gas. Its own record lists a doubt.", "r²SCAN": 12.42, "r²SCAN+rVV10": 12.47, "PBEsol": 12.49, "RPBE": 12.3}, {"member": "Br", "note": "The guest's element is taken as Br₂ gas, which is not its standard state. Its own record lists a doubt.", "r²SCAN": 7.04, "r²SCAN+rVV10": 7.07, "PBEsol": 7.13, "RPBE": 6.83}, {"member": "I", "note": "The guest's element is taken as I₂ gas, which is not its standard state. Its own record lists a doubt.", "r²SCAN": 8.39, "r²SCAN+rVV10": 8.45, "PBEsol": 8.57, "RPBE": 7.95}]}, {"quantity": "the static migration barrier in the easiest direction, in eV", "methods_and_checks": [{"for": ["H"], "about": "Calculated in VASP, in an ideal crystal, at r²SCAN's structures, which began from learned potentials' searches. The other methods are single points. A check against measurements of hydrogen in metals missed our marks for the activation energies."}, {"for": ["He", "F", "P", "S", "Cl", "Ar", "Br", "I"], "about": "Calculated in VASP, in an ideal crystal, at r²SCAN's structures, which began from learned potentials' searches. The other methods are single points. We found no sound measurement for this sort of guest and host, so these values are unchecked."}, {"for": ["B", "C", "N", "O"], "about": "Calculated in VASP, in an ideal crystal, at r²SCAN's structures, which began from learned potentials' searches. The other methods are single points. A check against measurements of B, C, N or O in metals missed our marks for the diffusivities."}], "members": [{"member": "H", "r²SCAN": 0.38, "r²SCAN+rVV10": 0.41, "PBEsol": 0.49, "RPBE": 0.37}, {"member": "He", "note": "With vacancies in equilibrium, r²SCAN has only about 10^-12 of the guests as interstitials at 400 °C. Its own record lists a doubt.", "r²SCAN": 0.15, "r²SCAN+rVV10": 0.17, "PBEsol": 0.21, "RPBE": 0.18}, {"member": "B", "r²SCAN": 2.18, "r²SCAN+rVV10": 2.24, "PBEsol": 2.34, "RPBE": 2.07}, {"member": "C", "r²SCAN": 1.63, "r²SCAN+rVV10": 1.68, "PBEsol": 1.85, "RPBE": 1.58}, {"member": "N", "r²SCAN": 1.23, "r²SCAN+rVV10": 1.28, "PBEsol": 1.42, "RPBE": 1.16}, {"member": "O", "r²SCAN": 1.53, "r²SCAN+rVV10": 1.56, "PBEsol": 1.58, "RPBE": 1.37}, {"member": "F", "note": "With vacancies in equilibrium, r²SCAN has only about 10^-13 of the guests as interstitials at 400 °C.", "r²SCAN": 1.03, "r²SCAN+rVV10": 1.04, "PBEsol": 0.98, "RPBE": 0.81}, {"member": "P", "note": "With vacancies in equilibrium, r²SCAN has only about 10^-11 of the guests as interstitials at 400 °C. Its own record lists a doubt.", "r²SCAN": 2.12, "r²SCAN+rVV10": 2.17, "PBEsol": 2.22, "RPBE": 2.01}, {"member": "S", "note": "With vacancies in equilibrium, r²SCAN has only about 10^-9 of the guests as interstitials at 400 °C. Its own record lists a doubt.", "r²SCAN": 1.84, "r²SCAN+rVV10": 1.88, "PBEsol": 1.99, "RPBE": 1.78}, {"member": "Cl", "note": "With vacancies in equilibrium, r²SCAN has only about 10^-22 of the guests as interstitials at 400 °C. Its own record lists a doubt.", "r²SCAN": 1.31, "r²SCAN+rVV10": 1.36, "PBEsol": 1.5, "RPBE": 1.26}, {"member": "Ar", "note": "With vacancies in equilibrium, r²SCAN has only about 10^-41 of the guests as interstitials at 400 °C. Its own record lists a doubt.", "r²SCAN": 0.61, "r²SCAN+rVV10": 0.65, "PBEsol": 0.7, "RPBE": 0.51}, {"member": "Br", "note": "With vacancies in equilibrium, r²SCAN has only about 10^-33 of the guests as interstitials at 400 °C. Its own record lists a doubt.", "r²SCAN": 1.28, "r²SCAN+rVV10": 1.33, "PBEsol": 1.43, "RPBE": 1.22}, {"member": "I", "note": "With vacancies in equilibrium, r²SCAN has only about 10^-44 of the guests as interstitials at 400 °C. Its own record lists a doubt.", "r²SCAN": 0.85, "r²SCAN+rVV10": 0.86, "PBEsol": 0.83, "RPBE": 0.79}], "agreement": {"margin": 0.03, "all methods": {"on_each_member's_sign": {"agree": 13, "disagree": 0}, "on_each_pair's_order": {"agree": 75, "disagree": 0, "too_close_to_tell": 3}}, "r²SCAN+rVV10 against r²SCAN": {"on_each_member's_sign": {"agree": 13, "disagree": 0}, "on_each_pair's_order": {"agree": 77, "disagree": 0, "too_close_to_tell": 1}, "mean_difference": 0.0377, "mean_absolute_difference_as_percent_of_the_mean_size": 3.0, "mean_absolute_difference_in_changes_between_members_as_percent_of_their_mean_size": 2.5}, "PBEsol against r²SCAN": {"on_each_member's_sign": {"agree": 13, "disagree": 0}, "on_each_pair's_order": {"agree": 76, "disagree": 0, "too_close_to_tell": 2}, "mean_difference": 0.108, "mean_absolute_difference_as_percent_of_the_mean_size": 9.5, "mean_absolute_difference_in_changes_between_members_as_percent_of_their_mean_size": 12.7}, "RPBE against r²SCAN": {"on_each_member's_sign": {"agree": 13, "disagree": 0}, "on_each_pair's_order": {"agree": 76, "disagree": 0, "too_close_to_tell": 2}, "mean_difference": -0.0792, "mean_absolute_difference_as_percent_of_the_mean_size": 6.8, "mean_absolute_difference_in_changes_between_members_as_percent_of_their_mean_size": 9.4}}}, {"quantity": "log₁₀ of a lone interstitial's diffusivity in m²/s, in the fastest direction at 400 °C, by transition-state theory with the guest's own vibrations", "methods_and_checks": [{"for": ["H"], "about": "Calculated in VASP, in an ideal crystal, at r²SCAN's structures, which began from learned potentials' searches. The other methods are single points. A check against measurements of hydrogen in metals missed our marks for the activation energies."}, {"for": ["He", "F", "P", "S", "Cl", "Ar", "Br", "I"], "about": "Calculated in VASP, in an ideal crystal, at r²SCAN's structures, which began from learned potentials' searches. The other methods are single points. We found no sound measurement for this sort of guest and host, so these values are unchecked."}, {"for": ["B", "C", "N", "O"], "about": "Calculated in VASP, in an ideal crystal, at r²SCAN's structures, which began from learned potentials' searches. The other methods are single points. A check against measurements of B, C, N or O in metals missed our marks for the diffusivities."}], "members": [{"member": "H", "r²SCAN": -9.7, "r²SCAN+rVV10": -9.9, "PBEsol": -10.5, "RPBE": -9.7}, {"member": "He", "note": "With vacancies in equilibrium, r²SCAN has only about 10^-12 of the guests as interstitials at 400 °C. Its own record lists a doubt.", "r²SCAN": -8.5, "r²SCAN+rVV10": -8.6, "PBEsol": -8.9, "RPBE": -8.7}, {"member": "B", "r²SCAN": -22.8, "r²SCAN+rVV10": -23.3, "PBEsol": -24.1, "RPBE": -22.0}, {"member": "C", "r²SCAN": -18.4, "r²SCAN+rVV10": -18.8, "PBEsol": -20.1, "RPBE": -18.0}, {"member": "N", "r²SCAN": -15.5, "r²SCAN+rVV10": -15.9, "PBEsol": -17.0, "RPBE": -15.1}, {"member": "O", "r²SCAN": -17.7, "r²SCAN+rVV10": -17.8, "PBEsol": -18.0, "RPBE": -16.4}, {"member": "F", "note": "With vacancies in equilibrium, r²SCAN has only about 10^-13 of the guests as interstitials at 400 °C.", "r²SCAN": -14.4, "r²SCAN+rVV10": -14.5, "PBEsol": -14.1, "RPBE": -12.8}, {"member": "P", "note": "With vacancies in equilibrium, r²SCAN has only about 10^-11 of the guests as interstitials at 400 °C. Its own record lists a doubt.", "r²SCAN": -22.0, "r²SCAN+rVV10": -22.3, "PBEsol": -22.7, "RPBE": -21.1}, {"member": "S", "note": "With vacancies in equilibrium, r²SCAN has only about 10^-9 of the guests as interstitials at 400 °C. Its own record lists a doubt.", "r²SCAN": -19.9, "r²SCAN+rVV10": -20.2, "PBEsol": -21.1, "RPBE": -19.5}, {"member": "Cl", "note": "With vacancies in equilibrium, r²SCAN has only about 10^-22 of the guests as interstitials at 400 °C. Its own record lists a doubt.", "r²SCAN": -16.1, "r²SCAN+rVV10": -16.4, "PBEsol": -17.5, "RPBE": -15.6}, {"member": "Ar", "note": "With vacancies in equilibrium, r²SCAN has only about 10^-41 of the guests as interstitials at 400 °C. Its own record lists a doubt.", "r²SCAN": -11.0, "r²SCAN+rVV10": -11.3, "PBEsol": -11.7, "RPBE": -10.2}, {"member": "Br", "note": "With vacancies in equilibrium, r²SCAN has only about 10^-33 of the guests as interstitials at 400 °C. Its own record lists a doubt.", "r²SCAN": -15.4, "r²SCAN+rVV10": -15.7, "PBEsol": -16.4, "RPBE": -14.9}, {"member": "I", "note": "With vacancies in equilibrium, r²SCAN has only about 10^-44 of the guests as interstitials at 400 °C. Its own record lists a doubt.", "r²SCAN": -12.7, "r²SCAN+rVV10": -12.6, "PBEsol": -12.1, "RPBE": -12.0}], "agreement": {"margin": 0.3, "all methods": {"on_each_member's_sign": {"agree": 13, "disagree": 0}, "on_each_pair's_order": {"agree": 77, "disagree": 0, "too_close_to_tell": 1}}, "r²SCAN+rVV10 against r²SCAN": {"on_each_member's_sign": {"agree": 13, "disagree": 0}, "on_each_pair's_order": {"agree": 77, "disagree": 0, "too_close_to_tell": 1}, "mean_difference": -0.246, "mean_absolute_difference_as_percent_of_the_mean_size": 1.7, "mean_absolute_difference_in_changes_between_members_as_percent_of_their_mean_size": 3.4}, "PBEsol against r²SCAN": {"on_each_member's_sign": {"agree": 13, "disagree": 0}, "on_each_pair's_order": {"agree": 77, "disagree": 0, "too_close_to_tell": 1}, "mean_difference": -0.777, "mean_absolute_difference_as_percent_of_the_mean_size": 5.8, "mean_absolute_difference_in_changes_between_members_as_percent_of_their_mean_size": 15.1}, "RPBE against r²SCAN": {"on_each_member's_sign": {"agree": 13, "disagree": 0}, "on_each_pair's_order": {"agree": 77, "disagree": 0, "too_close_to_tell": 1}, "mean_difference": 0.623, "mean_absolute_difference_as_percent_of_the_mean_size": 4.2, "mean_absolute_difference_in_changes_between_members_as_percent_of_their_mean_size": 10.4}}}]}